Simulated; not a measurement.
{"series": "Guests making the same hops into vacancies of amorphous Ta₅₀N₃₂O₁₈, in which only the guest changes", "guest": "Ta", "host": "amorphous Ta₅₀N₃₂O₁₈", "what": "One Ta atom on a site of Ta, hopping into a vacancy of that site's element beside it. A real glass needn't diffuse by vacancies, which can close up, above all when it's warm.", "method": "Plane-wave PAW DFT in our DFT code, in neutral cells at the host's own lattice, with a Gaussian smearing of 0.1 eV and no vibrational terms. r²SCAN relaxed the atoms to about 0.025 eV/Å, and ran climbing-image elastic bands to 0.06, at the one k-point (¼, ¼, ¼) and without the program's default test that a top has only one unstable direction. Its energies are single points with a search for lower electronic states, on a shifted 2×2×2 mesh, with a smooth cutoff centred on 540 eV, and are extrapolated to no smearing. PBEsol and RPBE have the same structures, scaled to the host's volume in that functional, with no relaxation or search of their own, so a very low barrier can come out negative. They start from r²SCAN's state, or for a foreign guest from V to Ni afresh, with a moment on it.", "search": "The learned potential PET-MAD-S 1.6 tried 24 random vacancies, each with up to three of its nearest like atoms. 22 stayed open at both ends of a hop with a barrier, and each took its easiest such hop. r²SCAN ran 12 of them for the host's own atom, and these are among those that it confirmed. So they aren't a fair sample of all its sites, and probably favour that atom over a guest. A guest starts from that atom's band. The potential also relaxed three bowed paths for it, and r²SCAN ran the lowest that went another way, if that was about as low. Other neighbours' hops, and the vacancy's way back round the guest, weren't tried.", "definitions": "The substitution energy is that of exchanging a host atom for the guest, with both elements as reservoirs. It and the binding count from any lower state to which the host relaxed once its atom was put back (host_settled_by_eV). A vacancy's formation energy is against its own element too. The binding is positive where the guest makes the vacancy cheaper to form. The barrier is the path's top over its start. The activation over the host's own atom is the guest's barrier, less that atom's on the same hop and less the binding. An element's reference is its crystal, relaxed in each functional: body-centred cubic Ta. A rate is (kT/h) exp(−barrier/kT), with that prefactor assumed, for a guest that is already at the start. It ignores the hop back, and so is no rate of diffusion. Neighbours lie within 0.45 Å of the sum of the two covalent radii. Charges and volumes are Bader's, and are null where the program warned of unstable basins at or beside the guest, and for Be, whose charges proved erratic. Moments are Hirshfeld's, and in a host that is otherwise no magnet a small one on the cell alone may be an artefact. atoms_near lists those within 3.6 Å of the guest, by their x, y and z from it in Å. band is at the one k-point, and gives each image's distance of the guest from its start in Å, and its energy in eV. Of the other bands, an unfinished one was usually stopped as too high, so its top is no saddle, and one to no well ends under 0.05 eV below its top. band's_warnings are the program's own codes. estimated_change_at_a_relaxed_volume_eV comes from the pressures and the bulk modulus, and isn't included in any value.", "lab_check": "This sort of host hasn't been checked. In metallic glasses, changes between guests in the main method's mean activation over the host's own atom missed those in measured activation energies of diffusion by 105% of their size.", "known_errors": "Sites differ, and one guest's barriers in one host scatter by a median 60% of their mean. A missed path leaves a barrier too high. Twice as many bowed paths from another seed moved 48 barriers by a mean of 0.000 eV (0.0% of their mean size). Going from the one k-point to the mesh moved 1309 barriers of voids and vacancies by a mean of 0.05 eV (5% of their mean size), and a 3×3×3 mesh then moved 16 voids' barriers by a mean of 0.02 eV (1% of their mean size). VASP's r²SCAN, on the same structures, differed from 23 barriers by a mean of 0.005 eV (0.5% of their mean size). The test of a top's order left 13 voids' barriers unchanged, 12 of them in metallic glasses. Three more, in trial cells of nitrides, gave no comparison, as the repeat found a lower start. No larger cell was tried.", "the_host": {"cells": "3 periodic cells with no surface, chosen from four or five for a low energy and no strong Bragg peak, though so small a cell can be partly ordered or demixed. Learned potentials quenched them from the melt (NEP89, under 1 GPa, at about 100 and 600 K/ps; PET-MAD-S 1.6 at about 300 K/ps), with springs to keep hot anions from pairing. The learned PET-MAD-S 1.6 annealed each briefly and kept whichever of 410 or more local disturbances, swaps of unlike atoms among them, lowered it, and r²SCAN relaxed it to about zero stress. Such a glass can still settle further, and a deposited film can be more porous, less pure or crystalline.", "atoms_in_a_cell": {"N": 36, "O": 20, "Ta": 56}, "in_r²SCAN_without_spin": {"density_g_cm3": 13.16, "one_cell's_rough_bulk_modulus_GPa": 230, "states_at_the_Fermi_level_per_eV_and_atom": 0.28, "mean_Bader_charges_e": {"N": -1.71, "O": -1.29, "Ta": 1.56}}}, "over_the_hops": {"on_Ta_sites": {"barrier_eV": {"count": 4, "mean": {"r²SCAN": 1.49, "PBEsol": 1.48, "RPBE": 1.45}, "r²SCAN's_range": [0.73, 2.1], "r²SCAN's_standard_error": 0.29, "methods'_agreement_beyond_0.05_eV": {"on_each_member's_sign": {"agree": 4, "disagree": 0}, "on_each_pair's_order": {"agree": 5, "disagree": 0, "too_close_to_tell": 1}}}}}, "hops": [{"hop": 1, "cell": 1, "between_sites_of": "Ta", "barrier_eV": {"r²SCAN": 2.1, "PBEsol": 2.14, "RPBE": 1.8}, "end_over_start_eV": {"r²SCAN": 0.87, "PBEsol": 1.03, "RPBE": 0.92}, "vacancy's_formation_energy_with_no_guest_eV": {"r²SCAN": 0.29, "PBEsol": 0.33, "RPBE": -0.15}, "log10_of_the_hop's_rate_per_s": {"100 °C": {"r²SCAN": -15.4, "PBEsol": -16.0, "RPBE": -11.5, "spread": 4.5}, "400 °C": {"r²SCAN": -2.6, "PBEsol": -2.9, "RPBE": -0.3, "spread": 2.6}}, "in_r²SCAN": {"at_the_start": {"neighbours": {"N": {"count": 4, "shortest_Å": 1.99, "mean_Å": 2.11}, "Ta": {"count": 11, "shortest_Å": 2.87, "mean_Å": 3.24}}, "charge_e": 1.7, "volume_Å³": 13.4, "moment_μB": 0.0, "atoms_near": "N -0.97 1.63 -0.58; N 1.67 -0.96 -0.89; N -1.01 -1.88 -0.11; N 0.72 -0.89 1.85; Ta -1.55 -1.01 -2.19; N -0.10 1.73 2.29; Ta 1.16 0.21 -2.74; Ta -2.79 -1.00 0.54; Ta 1.91 1.02 2.10; Ta 0.57 -2.78 -1.23; O 1.27 2.11 -2.11; O 1.83 2.67 0.45; Ta -0.34 3.18 0.68; Ta 2.73 -1.67 0.76; Ta -0.70 -0.01 3.31; N -3.16 0.16 -1.29; O 3.32 0.53 0.77; Ta -0.32 -2.86 1.92"}, "at_the_top": {"neighbours": {"N": {"count": 2, "shortest_Å": 2.04, "mean_Å": 2.3}, "O": {"count": 4, "shortest_Å": 2.0, "mean_Å": 2.14}, "Ta": {"count": 8, "shortest_Å": 2.7, "mean_Å": 3.25}}, "charge_e": 2.18, "volume_Å³": 11.9, "moment_μB": 0.0, "atoms_near": "O 1.59 -0.12 1.20; N -0.19 -2.00 -0.35; O 0.10 1.91 0.73; O -0.67 1.01 -1.67; O 1.37 -0.71 -1.90; N -2.53 0.40 0.00; Ta -0.92 -1.04 -2.32; Ta 0.03 -0.21 2.87; O 1.98 2.10 -1.14; Ta -2.02 2.04 1.30; Ta 0.72 -2.78 1.39; Ta 0.34 3.24 -0.88; N -1.09 -2.01 2.52; Ta -2.56 1.79 -1.51; Ta 1.31 -2.81 -1.67; N 2.72 -2.33 -0.04; N -1.96 0.65 2.94"}, "moving_most_across_the_top": "the guest", "at_the_end": {"neighbours": {"N": {"count": 1, "shortest_Å": 2.34, "mean_Å": 2.34}, "O": {"count": 6, "shortest_Å": 1.91, "mean_Å": 2.05}, "Ta": {"count": 8, "shortest_Å": 3.03, "mean_Å": 3.37}}, "charge_e": 2.86, "volume_Å³": 9.3, "moment_μB": 0.0}, "jump_Å": 3.31, "neighbours_left_behind": 11, "other_atoms_that_moved_over_1_Å": [], "band": [[0.0, 0.0], [0.1, 0.22], [0.7, 1.04], [1.2, 0.97], [1.5, 1.37], [2.1], [2.9, 0.83], [3.1, 0.86], [3.3, 0.7]], "moved_with_spin": false, "rise_in_the_cell's_pressure_from_start_to_top_GPa": 1.49, "estimated_change_at_a_relaxed_volume_eV": {"barrier": 0.03}}}, {"hop": 2, "cell": 1, "between_sites_of": "Ta", "barrier_eV": {"r²SCAN": 1.73, "PBEsol": 1.81, "RPBE": 1.76}, "end_over_start_eV": {"r²SCAN": -0.62, "PBEsol": -0.56, "RPBE": -0.27}, "vacancy's_formation_energy_with_no_guest_eV": {"r²SCAN": 1.15, "PBEsol": 1.38, "RPBE": 0.66}, "log10_of_the_hop's_rate_per_s": {"100 °C": {"r²SCAN": -10.4, "PBEsol": -11.6, "RPBE": -10.8, "spread": 1.2}, "400 °C": {"r²SCAN": 0.2, "PBEsol": -0.4, "RPBE": 0.0, "spread": 0.6}}, "in_r²SCAN": {"at_the_start": {"neighbours": {"N": {"count": 3, "shortest_Å": 2.04, "mean_Å": 2.12}, "Ta": {"count": 10, "shortest_Å": 2.86, "mean_Å": 3.05}}, "charge_e": 1.16, "volume_Å³": 15.1, "moment_μB": 0.0, "atoms_near": "N 1.23 1.61 0.25; N -1.79 0.67 0.86; N -0.25 -1.58 -1.54; Ta -0.77 -0.04 -2.75; Ta 0.30 2.47 -1.52; Ta -0.65 -2.85 0.16; Ta 1.98 0.80 2.04; Ta 2.84 0.51 -0.79; Ta -2.78 -1.12 0.25; Ta 2.16 -1.83 1.27; Ta 1.72 -1.78 -1.89; Ta -2.57 1.60 -1.05; N -2.74 -0.42 -1.71; N -1.63 -2.11 1.89; Ta -1.80 -0.29 2.90; O 1.48 -3.09 -0.24"}, "at_the_top": {"neighbours": {"N": {"count": 2, "shortest_Å": 1.97, "mean_Å": 2.0}, "Ta": {"count": 11, "shortest_Å": 2.68, "mean_Å": 3.4}}, "charge_e": 1.11, "volume_Å³": 19.6, "moment_μB": 0.0, "atoms_near": "N 1.31 0.81 -1.22; N -2.01 -0.25 -0.08; Ta 2.12 -0.73 1.47; Ta 0.07 1.55 -2.63; Ta -2.03 -1.37 1.91; Ta 2.60 -0.69 -1.79; N 0.33 3.18 0.53; N -1.49 2.51 -1.63; Ta 1.13 2.34 2.18; Ta -2.75 0.64 -2.07; N -1.72 -3.05 0.66; Ta 0.46 -0.07 3.55; Ta 2.56 2.40 -0.76"}, "moving_most_across_the_top": "the guest", "at_the_end": {"neighbours": {"N": {"count": 5, "shortest_Å": 2.06, "mean_Å": 2.2}, "Ta": {"count": 12, "shortest_Å": 2.87, "mean_Å": 3.23}}, "charge_e": 1.71, "volume_Å³": 13.2, "moment_μB": 0.0}, "jump_Å": 2.73, "neighbours_left_behind": 7, "other_atoms_that_moved_over_1_Å": [], "band": [[0.0, 0.0], [0.1, 0.1], [0.3, 0.11], [0.4, 0.25], [0.6, 0.45], [0.9, 1.11], [1.5, 1.85], [2.0, 1.55], [2.5, 0.73], [2.7, -0.32], [2.7, -0.44]], "moved_with_spin": false, "rise_in_the_cell's_pressure_from_start_to_top_GPa": 0.5, "estimated_change_at_a_relaxed_volume_eV": {"barrier": 0.0}}}, {"hop": 3, "cell": 2, "between_sites_of": "Ta", "barrier_eV": {"r²SCAN": 0.73, "PBEsol": 0.62, "RPBE": 0.75}, "end_over_start_eV": {"r²SCAN": -0.27, "PBEsol": -0.18, "RPBE": -0.17}, "vacancy's_formation_energy_with_no_guest_eV": {"r²SCAN": 0.76, "PBEsol": 0.92, "RPBE": 0.44}, "log10_of_the_hop's_rate_per_s": {"100 °C": {"r²SCAN": 3.0, "PBEsol": 4.5, "RPBE": 2.8, "spread": 1.7}, "400 °C": {"r²SCAN": 7.7, "PBEsol": 8.5, "RPBE": 7.6, "spread": 0.9}}, "in_r²SCAN": {"at_the_start": {"neighbours": {"N": {"count": 3, "shortest_Å": 1.94, "mean_Å": 1.98}, "Ta": {"count": 11, "shortest_Å": 2.82, "mean_Å": 3.34}}, "charge_e": 1.74, "volume_Å³": 14.6, "moment_μB": 0.0, "atoms_near": "N -0.03 0.22 1.93; N 1.87 -0.56 0.16; N -1.66 -1.08 -0.46; Ta 2.33 1.58 -0.13; O 1.68 0.89 -2.10; O 0.41 -2.87 -0.10; Ta -1.98 -0.15 -2.22; Ta 1.80 -0.98 2.25; Ta -0.02 2.11 -2.20; Ta -0.72 -2.75 -1.85; Ta 1.01 1.95 2.63; Ta 2.30 -2.43 -0.78; O -2.90 1.89 0.48; Ta 0.91 -0.72 -3.30; O 0.12 -2.06 2.94"}, "at_the_top": {"neighbours": {"N": {"count": 3, "shortest_Å": 1.96, "mean_Å": 2.1}, "O": {"count": 1, "shortest_Å": 2.27, "mean_Å": 2.27}, "Ta": {"count": 9, "shortest_Å": 2.88, "mean_Å": 3.26}}, "charge_e": 1.79, "volume_Å³": 13.5, "moment_μB": 0.0, "atoms_near": "N 0.48 -0.25 1.88; N -0.99 -1.64 -0.64; O -1.94 1.10 0.40; N 2.07 -1.06 -0.08; Ta -1.35 -0.75 -2.43; Ta 2.79 0.88 -0.32; N -0.72 2.67 -1.02; Ta 0.64 1.51 -2.47; N -0.14 2.48 1.92; Ta 1.03 3.07 0.14; Ta 2.25 -1.46 1.89; O 2.30 0.31 -2.32; Ta 1.62 1.41 2.52; Ta -2.54 1.76 -1.60; Ta -2.59 -2.40 0.34"}, "moving_most_across_the_top": "the guest", "at_the_end": {"neighbours": {"N": {"count": 5, "shortest_Å": 2.05, "mean_Å": 2.27}, "O": {"count": 1, "shortest_Å": 2.06, "mean_Å": 2.06}, "Ta": {"count": 11, "shortest_Å": 2.91, "mean_Å": 3.29}}, "charge_e": 1.88, "volume_Å³": 13.0, "moment_μB": 0.0}, "jump_Å": 1.68, "neighbours_left_behind": 5, "other_atoms_that_moved_over_1_Å": [], "band": [[0.0, 0.0], [0.3, 0.25], [0.9, 0.71], [1.2, 0.4], [1.5, -0.05], [1.6, -0.23], [1.7, -0.31]], "moved_with_spin": false, "rise_in_the_cell's_pressure_from_start_to_top_GPa": -0.37, "estimated_change_at_a_relaxed_volume_eV": {"barrier": -0.02}}}, {"hop": 4, "cell": 3, "between_sites_of": "Ta", "barrier_eV": {"r²SCAN": 1.41, "PBEsol": 1.34, "RPBE": 1.49}, "end_over_start_eV": {"r²SCAN": 0.71, "PBEsol": 0.4, "RPBE": 0.78}, "vacancy's_formation_energy_with_no_guest_eV": {"r²SCAN": -0.07, "PBEsol": 0.82, "RPBE": -0.15}, "log10_of_the_hop's_rate_per_s": {"100 °C": {"r²SCAN": -6.2, "PBEsol": -5.2, "RPBE": -7.3, "spread": 2.1}, "400 °C": {"r²SCAN": 2.6, "PBEsol": 3.1, "RPBE": 2.0, "spread": 1.1}}, "in_r²SCAN": {"at_the_start": {"neighbours": {"N": {"count": 3, "shortest_Å": 2.0, "mean_Å": 2.11}, "O": {"count": 1, "shortest_Å": 1.99, "mean_Å": 1.99}, "Ta": {"count": 11, "shortest_Å": 2.98, "mean_Å": 3.33}}, "charge_e": 1.83, "volume_Å³": 13.3, "moment_μB": 0.0, "atoms_near": "O 0.79 -1.77 0.46; N 1.57 1.20 0.33; N -2.01 0.12 0.44; N -0.42 -0.93 -2.01; Ta -2.54 -0.17 -1.55; Ta -0.78 -2.68 -1.06; Ta 1.17 1.51 2.30; Ta -1.69 0.69 2.41; Ta 1.32 2.32 -1.46; O -1.45 -1.42 2.34; N -0.22 3.11 -0.28; Ta 0.66 -1.60 2.66; N -0.57 1.95 -2.67; Ta -2.73 -1.89 0.75; Ta 0.56 0.41 -3.47"}, "at_the_top": {"neighbours": {"N": {"count": 3, "shortest_Å": 1.96, "mean_Å": 2.2}, "O": {"count": 1, "shortest_Å": 2.0, "mean_Å": 2.0}, "Ta": {"count": 10, "shortest_Å": 2.95, "mean_Å": 3.25}}, "charge_e": 1.66, "volume_Å³": 15.7, "moment_μB": 0.0, "atoms_near": "N 0.68 1.74 0.59; O -0.16 -1.82 0.80; N -1.23 -0.54 -1.72; N 2.43 -0.35 -0.15; Ta -1.75 -2.28 -0.66; Ta 0.40 2.79 -1.19; Ta 2.12 -1.85 1.23; N 1.38 -0.45 -2.81; Ta 0.22 1.85 2.56; Ta -0.27 -1.16 2.94; Ta 2.78 1.42 0.83; Ta -0.29 0.81 -3.18; Ta -3.24 0.25 -1.01; Ta 0.01 -2.02 -2.75; O 2.33 2.26 -1.17; N -1.43 2.32 -2.33"}, "moving_most_across_the_top": "the guest", "at_the_end": {"neighbours": {"N": {"count": 4, "shortest_Å": 2.02, "mean_Å": 2.2}, "O": {"count": 1, "shortest_Å": 1.97, "mean_Å": 1.97}, "Ta": {"count": 11, "shortest_Å": 2.91, "mean_Å": 3.25}}, "charge_e": 1.9, "volume_Å³": 12.6, "moment_μB": 0.0}, "jump_Å": 1.81, "neighbours_left_behind": 5, "other_atoms_that_moved_over_1_Å": ["N 1.2"], "band": [[0.0, 0.0], [0.6, 0.39], [0.6, 0.68], [0.2, 0.63], [0.3, 0.64], [1.1, 1.34], [1.8, 0.83], [1.8, 0.83], [1.8, 0.64]], "band's_warnings": ["neb_end_point"], "moved_with_spin": false, "rise_in_the_cell's_pressure_from_start_to_top_GPa": -0.5, "estimated_change_at_a_relaxed_volume_eV": {"barrier": -0.01}}}], "run_times": ["r²SCAN relaxations and elastic bands in our DFT code, for a hop into a vacancy, 4 runs (111 atoms): 40 to 63 s each on one H200.", "searches for lower electronic states, and single points in r²SCAN, PBEsol and RPBE, in our DFT code, 6 runs (111 to 112 atoms): 53 to 161 s each on one H200.", "r²SCAN relaxation of an element's crystal in our DFT code (1 atoms): 19 s on 8 vCPUs (AMD EPYC).", "PBEsol relaxation of an element's crystal in our DFT code (1 atoms): 14 s on 8 vCPUs (AMD EPYC).", "RPBE relaxation of an element's crystal in our DFT code (1 atoms): 14 s on 8 vCPUs (AMD EPYC).", "searches for lower electronic states, and single points in r²SCAN, PBEsol and RPBE, in our DFT code (112 atoms): 52 s on one H100."]}